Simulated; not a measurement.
{"formula": "Sc3RhAg2", "space_group": "Cmmm", "property": "optical response and colour of a metal", "method": {"name": "r²SCAN", "program": "dft", "known_error": "In our tests on 21 metals, its reflectance near 633 nm missed the measured one by 4 percentage points in the median, but by 19 to 28 in copper, TiN and AuAl₂, and in an earlier test by 38 in VN."}, "notes": ["The spectrum is that of independent particles, without local fields or spin–orbit coupling. The free electrons' damping isn't calculated, but taken as 0.1 eV. The transitions between bands are smeared by 0.1 eV, and their lifetimes, which would smooth peaks and dips, are left out.", "A reflectance is a flat surface's at normal incidence, and the colour is that of its mirror reflection in daylight. They and ε are means over polarisations. The film is free-standing and has that mean ε, and the sunlight is AM1.5G. The sphere is far smaller than the wavelength, and a value for a range is a mean over photon energy. The dip is the lowest clear local minimum from 390 to 750 nm, and its place is only rough.", "r²SCAN puts the filled d bands of Ag too high, so any transitions from them begin too low, in a true metal by some tenths of an eV.", "The lowest plasmon is taken as the first energy at which ε₁ rises through zero with an ε₂ under 2, or under 5 if that zero is sharp. The strongest peak of energy loss can lie far higher. Over 8 eV ε₁ often grazes zero, so the plasmon can be many eV wide, and another zero could have counted. Its energy hasn't been tested against measurement."], "values": {"unscreened_plasma_energy_of_free_electrons_eV": 4.76, "least_unscreened_plasma_energy_over_polarisations_eV": 4.46, "polarisation_of_plasmon_and_onset": "along c", "lowest_plasmon_eV": 11.56, "interband_onset_eV": null, "reflectance_percent": {"450 nm": 31, "550 nm": 36, "633 nm": 49, "650 nm": 51}, "permittivity_at_633_nm": {"ε1": -3.3, "ε2": 7.1}, "dip_in_reflectance": {"wavelength_nm": 480, "reflectance_percent": 29}, "interband_ε2": {"0.5 eV": 58, "0.75 eV": 23, "1 eV": 14, "1.25 eV": 10, "1.5 eV": 8.3, "2 eV": 6.7, "3 eV": 8.9, "5 eV": 8.0}, "plasmonic_quality_−ε1/ε2_at_633_nm": 0.47, "colour_CIELAB": {"L*": 68, "a*": 10, "b*": 9, "C*": 13}, "sunlight_absorbed_by_an_opaque_piece_percent": 40, "daylight_through_a_10_nm_film_percent": 53, "width_of_hyperbolic_range_eV": 0.0, "absorption_of_a_small_sphere_in_water_um2_per_um3": {"400 to 700 nm": 25, "700 to 1350 nm": 8.3}, "mean_interband_ε2_from_800_to_2500_nm": 18}, "structure": {"cell": {"a": 4.704, "b": 14.084, "c": 6.798}, "sites": [["Sc", "4k", 0, 0, 0.2385], ["Sc", "8n", 0, 0.3285, 0.2332], ["Rh", "4i", 0, 0.1663, 0], ["Ag", "2b", 0.5, 0, 0], ["Ag", "2c", 0.5, 0, 0.5], ["Ag", "4j", 0, 0.1655, 0.5]], "relaxed_in": "r²SCAN", "starting_structure": "a calculated one from the Alexandria database"}, "ground_state": {"method": "r²SCAN", "program": "dft", "energy_above_hull_meV_per_atom": 16, "magnetic_order": "none"}, "notes_on_the_results": {"notes": ["The free electrons' plasma energy is 4.76 eV (4.8 along a, 4.5 along b and 5.0 along c). The plasmon is given for light polarised along c, where the crystal conducts best. That polarisation's ε₁ first rises through zero at 2.40 eV, but with an ε₂ of 6.0 that is too damped to count as a plasmon. The lowest zero that is sharp, or has little loss, is the plasmon at 11.56 eV.", "Up to 8 eV, the mean ε₂ of the transitions between bands has local peaks of 10 at 4.2 eV and 8.1 at 6.4 eV. For light polarised along c, the ε₂ of the transitions between bands is already over 1 at 0.3 eV, the lowest energy that is looked at, so no onset is given. A clear window, in which it stays under 1 just above the plasmon, is looked for only where the plasmon lies under 5 eV.", "At 633 nm, depending on the polarisation, it reflects 48% along a, 49% along b and 51% along c, a contrast of 3 points.", "Between 0.5 and 5 eV, a small sphere of it in water absorbs with its most prominent peak at 2.10 eV, where its cross-section for each volume is 32 μm² per μm³ and ε is −2.1 + 6.4i for the polarisation that absorbs most. By 5 eV that cross-section has risen further, to 60. The sphere's plasmon needs ε₁ near −3.5 and a small ε₂.", "From 4.29 eV to 4.91 eV, ε₁ is negative for one polarisation and positive for another, and that is the widest of several such stretches. But to count as hyperbolic it has to be larger in size than ε₂ in both, and no such range is 0.05 eV wide. Within that stretch it comes nearest at 4.38 eV, where ε is 0.51 + 8.8i along a, −0.70 + 9.5i along b and 0.85 + 11i along c."]}, "run_times": {"this_property": ["r²SCAN single point with independent-particle optics (12 atoms, 270 k-points, 135-point k-mesh for the optics, 197 bands, k·p interpolation between the k-points): 2.1 min on 4 vCPUs (AMD EPYC)."]}}